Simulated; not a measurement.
{"formula": "BaAuZn2P", "space_group": "I4mm", "property": "orbital make-up of the electronic states", "method": {"name": "r²SCAN, with Löwdin's projections of the states", "program": "our DFT code", "known_error": "In our tests on 61 crystals, our DFT code and VASP agreed within 0.05 eV on a centre and 1 point on a share nine times in ten, but another choice of orbitals often changes a share by 10 to 60% of itself, and typically moves a centre by 0.1 eV, or by 0.3 for an early metal's d and 0.7 for a metal's p."}, "notes": ["Our DFT code projects the states on free atoms' orbitals, made orthogonal by Löwdin's method, and our own script averages over energy, so counts and shares are approximate.", "A shell's centre is the mean energy of the middle 80% of its filled states, over all its element's atoms, and its marks are the means around their 10% and 90% points. Its count includes its share of the bonds, so a formally empty shell has one too.", "In our tests against measurement (in arXiv:1505.05245 and arXiv:2007.11150), r²SCAN put the d states of Zn and Cd 1.6 to 3.2 eV too high.", "Energies are from the Fermi level, and states are counted down to −12 eV, or −17 for Ba 5p, Zn 3d and P 3p. A shell may have gaps between its marks, so its centre is a mean and needn't be a level. Weight in a distant band can pull a mark far out, and the centre too.", "Densities of states are of both spins, and are converged to about 5%, except beside narrow peaks and in dips. Those at the Fermi level are averaged over about 0.1 eV, so beside a steep edge they take in its tail.", "The empty d shell of Ba is projected on for the shares, and not for the counts.", "The d shell of Ba is wide enough to take in part of the neighbours' states, so its weight at the Fermi level can be too high.", "These states are calculated without spin–orbit coupling, which would split Au 5d and Ba 5p."], "caution": "Some of these results are doubtful; see the notes after them.", "structure": {"cell": {"a": 4.353, "c": 11.256}, "sites": [["Ba", "2a", 0, 0, 0], ["Au", "2a", 0, 0, 0.3679], ["Zn", "4b", 0, 0.5, 0.2426], ["P", "2a", 0, 0, 0.6052]], "relaxed_in": "r²SCAN", "starting_structure": "a calculated one from the Open Quantum Materials Database"}, "values": {"filled_shells": {"Ba 5p": {"electrons_per_atom": 6.0, "centre_eV": -13.65, "lower_mark_eV": -13.9, "upper_mark_eV": -12.5}, "Au 5d": {"electrons_per_atom": 9.8, "centre_eV": -4.99, "lower_mark_eV": -6.4, "upper_mark_eV": -4.0}, "Zn 3d": {"electrons_per_atom": 10.0, "centre_eV": -7.58, "lower_mark_eV": -7.8, "upper_mark_eV": -7.0}, "P 3p": {"electrons_per_atom": 4.7, "centre_eV": -3.13, "lower_mark_eV": -6.4, "upper_mark_eV": -1.1}}, "states_at_the_fermi_level_per_eV_per_atom": 0.24, "mean_states_per_eV_per_atom_in_ranges_from_the_fermi_level": {"−1.5 to 0 eV": 0.3, "−0.3 to 0 eV": 0.24, "0 to 0.3 eV": 0.25, "0 to 1.5 eV": 0.3}, "shares_at_the_fermi_level_percent": {"Ba 5d": 30, "P 3p": 13, "Au 5d": 4, "Zn 3d": 1, "the rest": 52}, "states_at_the_fermi_level_per_eV_per_atom_of_its_element": {"Ba 5d": 0.35, "Au 5d": 0.054, "Zn 3d": 0.004, "P 3p": 0.16}}, "ground_state": {"method": "r²SCAN", "program": "our DFT code", "energy_above_hull_meV_per_atom": 79, "magnetic_order": "none"}, "notes_on_the_results": {"notes": ["Within 1.5 eV of the Fermi level the density of states, per eV and atom and averaged over about 0.1 eV, is highest (0.44) at +1.15 eV. Within 1.5 eV of the Fermi level it is lowest (0.089) at the lower end of that range.", "The rest of the states lies in shells that aren't named, such as most elements' outer s, or in no orbital, as between the atoms. At the Fermi level it is so large that the named shells are a poor description. Most metals' empty p shells aren't projected on, so their neighbours' counts and shares take in part of that weight."]}, "run_times": {"this_property": ["Our DFT code, r²SCAN single point with density of states, 2 runs (5 atoms, 9×9×9 k-mesh, 16×16×16 k-mesh for the density of states): 50 to 52 s each on 4 vCPUs (AMD EPYC).", "Of these, the runs added for the analysis of the shells (methods run: r²SCAN) used 3.5 vCPU-minutes.", "Of these, the runs added for the analysis of the Fermi level (methods run: r²SCAN) used 3.3 vCPU-minutes.", "A calculation may also rest on runs that weren't added for it."]}}